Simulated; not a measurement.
{"formula": "SnAs", "space_group": "C2/m", "property": "one free layer's structure and bands, and the energy to peel it off the crystal", "method": {"name": "r²SCAN+rVV10, with HSE06 for the gap that is marked so", "program": "dft", "known_error": "In our tests its exfoliation energies lay within the wide scatter of measurements for three crystals and 35% under the one measurement for a fourth, the gaps of 11 monolayers were on average a fifth narrower than tunnelling spectra give on a substrate (which itself narrows them), and the ionisation energies of three dichalcogenides were within 0.15 eV of the usual values on a substrate, so that with the narrow gaps their affinities came out 0.4 to 0.6 eV too large, while wide-gap BN's ionisation energy was 1.5 eV too small. Those tests were all without HSE06."}, "notes": ["Energies are for each Å² that the layer has in the crystal.", "Here k is in the reciprocal vectors of the layer's cell.", "The layer's other figures leave out spin–orbit coupling.", "The layer was relaxed with about 14 Å of vacuum between its images, keeping its symmetry, and wasn't tested for distortions or unstable vibrations. Its cell is converged to about 0.3% by its stress, with any steps made between relaxations in fixed cells.", "The space group and the ground state are the bulk crystal's, as are the sizes of the errors in the later notes, though their warnings about the method hold for the layer too."], "caution": "Some of these results are doubtful; see the notes after them.", "structure": {"free_layer": {"layer_group_in_its_standard_setting": "c2/m11", "cell": {"a": 4.011, "b": 12.031, "gamma": 99.6}, "columns": ["element", "x", "y", "height_Å"], "atoms": [["Sn", 0.6842, 0.3685, -1.561], ["Sn", 0.3195, 0.639, -1.278], ["Sn", 0.0574, 0.1148, -0.363], ["Sn", 0.9426, 0.8852, 0.363], ["Sn", 0.6805, 0.361, 1.278], ["Sn", 0.3158, 0.6315, 1.561], ["As", 0.2309, 0.4618, -2.86], ["As", 0.5753, 0.1505, -2.031], ["As", 0.8861, 0.7723, -1.934], ["As", 0.1139, 0.2277, 1.934], ["As", 0.4247, 0.8495, 2.031], ["As", 0.7691, 0.5382, 2.86]], "relaxed_in": "r²SCAN+rVV10"}, "bulk_crystal": {"cell": {"a": 16.533, "b": 4.065, "c": 10.065, "beta": 98.26}, "sites": [["Sn", "4i", 0.073, 0, 0.0942], ["Sn", "4i", 0.2453, 0, 0.7203], ["Sn", "4i", 0.3755, 0, 0.5652], ["As", "4i", 0.0302, 0, 0.3404], ["As", "4i", 0.3337, 0, 0.9608], ["As", "4i", 0.3583, 0, 0.2996]], "relaxed_in": "r²SCAN+rVV10", "starting_structure": "a guess, made by putting other elements into another crystal's structure, and relaxing or resizing it with learned potentials"}}, "values": {"exfoliation_energy_meV_per_Å2": 22.3, "exfoliation_energy_meV_per_atom": 91, "layer_band_gap_eV": 1.5, "layer_gap_is_direct": null, "layer_least_direct_gap_eV": 1.58, "layer_least_direct_gap_at": "k = (0, 0.5)", "layer_band_gap_hse06_eV": 1.81, "layer_band_gap_with_spin_orbit_eV": 1.45, "layer_ionisation_energy_eV": 5.37, "layer_electron_affinity_eV": 3.87, "layer_magnetic_order": "none", "layer_thickness_between_outermost_nuclei_Å": 5.72, "layer_strain_when_freed_percent": {"least": -1.7, "greatest": -1.3}, "layer_spacing_in_the_crystal_Å": 6.82, "shortest_contact_between_layers_Å": 3.38}, "ground_state": {"method": "r²SCAN+rVV10", "program": "dft", "energy_above_hull_meV_per_atom": 11, "magnetic_order": "none"}, "notes_on_the_results": {"notes": ["The layer's gap comes out indirect, with its valence top at k = (0, 0.5) and its conduction bottom at Γ, but by under 0.1 eV, too little for the method to settle.", "In HSE06, by the DFT code, at the same positions and without spin–orbit coupling, the layer's gap is 1.81 eV, direct or nearly so. The crystal's gap in HSE06 is 0.52 eV.", "In the DFT code's r²SCAN+rVV10, the layer's gap is 1.45 eV with spin–orbit coupling and 1.50 eV without.", "The shortest contact between the crystal's layers is As–As, which may be partly a chemical bond, unlike those in the van der Waals crystals of our tests.", "The remaining notes are on the crystal's structure and ground state.", "The crystal lies 11 meV per atom above another structure of this formula, one built by analogy with a form of SnP, in space group I4mm.", "Another structure of this formula, one from the Materials Project in space group Fm-3m, lies 6 meV per atom below the crystal.", "In r²SCAN+rVV10, a gap as narrow as this crystal's is often half the real one, or less."]}, "run_times": {"this_property": ["r²SCAN+rVV10 single point, 12 runs (12 atoms, 144 k-points): 9 to 25 s each on 16 vCPUs, summing to 3.5 min.", "r²SCAN+rVV10 single point, 3 runs (12 atoms, cell with vacuum): from 16 s (12 k-points) to 23 s (24 k-points) on 4 vCPUs (Intel Xeon), summing to 59 s.", "r²SCAN+rVV10 relaxation in a fixed cell, 4 runs (12 atoms, 24 k-points, cell with vacuum): from 14 s to 21 s (both of those: 5 steps) on 16 vCPUs (Intel Xeon), summing to 70 s.", "r²SCAN+rVV10 single point with band energies, 4 runs (12 atoms, 12 k-points): from 11 s (bands at 22 k-points) to 24 s (bands at 22 k-points, cell with vacuum) on 16 vCPUs (Intel Xeon), summing to 65 s.", "HSE06 single point with band energies (12 atoms, 12 k-points, bands at 4 k-points, cell with vacuum): 38 s on 32 vCPUs (Intel Xeon).", "HSE06 single point with band energies, 2 runs (12 atoms, 60 k-points): 32 s (bands at 4 k-points) and 53 s (bands at 5 k-points) on 16 vCPUs (Intel Xeon).", "r²SCAN+rVV10+SOC single point with band energies (12 atoms, 12 k-points, bands at 9 k-points, cell with vacuum): 71 s on 16 vCPUs (Intel Xeon).", "Together these used 2.6 vCPU-hours."]}}